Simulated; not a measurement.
{"formula": "CaLa4Ru", "space_group": "P2_1/m", "property": "orbital make-up of the electronic states", "method": {"name": "r²SCAN, with Löwdin's projections of the states", "program": "our DFT code", "known_error": "In our tests on 61 crystals, our DFT code and VASP agreed within 0.05 eV on a centre and 1 point on a share nine times in ten, but another choice of orbitals often changes a share by 10 to 60% of itself, and typically moves a centre by 0.1 eV, or by 0.3 for an early metal's d and 0.7 for a metal's p."}, "notes": ["Our DFT code projects the states on free atoms' orbitals, made orthogonal by Löwdin's method, and our own script averages over energy, so counts and shares are approximate.", "A shell's centre is the mean energy of the middle 80% of its filled states, over all its element's atoms, and its marks are the means around their 10% and 90% points. Its count includes its share of the bonds, so a formally empty shell has one too.", "Energies are from the Fermi level, and states are counted down to −12 eV, or −17 for La 5d. A shell may have gaps between its marks, so its centre is a mean and needn't be a level. Weight in a distant band can pull a mark far out, and the centre too.", "The d shell of La is wide enough to take in part of the neighbours' states, so its weight in the filled states can be too high.", "The f shell of La is empty in the free atom, so its count is mixed in from other states, and its weight in the filled states depends much on the projection."], "caution": "The crystal's structure or ground state is in some doubt; see the notes after the results.", "structure": {"cell": {"a": 6.311, "b": 7.347, "c": 9.479, "beta": 102.75}, "sites": [["Ca", "2e", 0.2014, 0.25, 0.4411], ["La", "2e", 0.1142, 0.25, 0.0522], ["La", "2e", 0.7795, 0.25, 0.684], ["La", "4f", 0.3596, 0.5123, 0.8015], ["Ru", "2e", 0.6753, 0.25, 0.9505]], "relaxed_in": "r²SCAN", "starting_structure": "a calculated one from the Alexandria database"}, "values": {"filled_shells": {"La 5d": {"electrons_per_atom": 2.3, "centre_eV": -1.27, "lower_mark_eV": -2.5, "upper_mark_eV": -0.2}, "La 4f": {"electrons_per_atom": 0.1, "centre_eV": -1.43, "lower_mark_eV": -2.5, "upper_mark_eV": -0.2}, "Ru 4d": {"electrons_per_atom": 7.3, "centre_eV": -2.19, "lower_mark_eV": -2.7, "upper_mark_eV": -1.4}}, "shares_at_the_fermi_level_percent": null}, "ground_state": {"method": "r²SCAN", "program": "our DFT code", "energy_above_hull_meV_per_atom": 103, "magnetic_order": "ferromagnetic"}, "notes_on_the_results": {"notes": ["A run for this analysis departs from the ground state's: a moment differs by 0.27 μB. So one of the two isn't converged, or they are in different states. For that reason its figures, which follow, don't count as the crystal's values. States at the Fermi level, per eV and per atom of each element: Ca 3d 0.629, La 5d 1.116, La 4f 0.087 and Ru 4d 0.369. So the states there are 9% Ca 3d, 66% La 5d, 5% La 4f, 5% Ru 4d and 14% in other orbitals. The d shells of Ca and La are wide enough to take in part of their neighbours' states, so their shares can be too high. The f shell of La is empty in the free atom, so its share depends much on the projection. All the states, of both spins, per eV and atom: 1.124 at the Fermi level. Below it they average 1.352 over 0.3 eV and 0.963 over 1.5 eV, and above it 1.346 and 1.495. Within 1.5 eV of the Fermi level, and averaged over about 0.1 eV, that density is highest (2.00) at the upper end of that range. It is lowest (0.48) at −1.30 eV.", "The remaining notes are on the crystal's structure and ground state.", "DFT often gives a metal weak moments that the real one lacks, so this one's may not be real."]}, "run_times": {"this_property": ["Our DFT code, r²SCAN single point with density of states, 8 runs (12 atoms, 693-point k-mesh for the density of states, spin-polarised): from 6.8 min (120 k-points) to 20 min (432 k-points) on 16 vCPUs, summing to 1.7 h.", "Of these, the runs added for the analysis of the shells (methods run: r²SCAN) used 16 vCPU-hours.", "Of these, the runs added for the analysis of the Fermi level (methods run: r²SCAN) used 11 vCPU-hours.", "A calculation may also rest on runs that weren't added for it."]}}